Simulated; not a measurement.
{"formula": "Mg2AlGe", "space_group": "P2_1/m", "property": "electric field gradients and quadrupole couplings", "method": {"name": "r²SCAN", "program": "dft", "known_error": "In our tests on 74 crystals, 83 quadrupole couplings of various elements lay typically 10% from the measured ones, and within 25% four times in five, though small ones can be far off."}, "notes": ["The gradients are for atoms at rest. Vzz is the tensor's principal value of largest size. A coupling is the size of eQVzz/h, for the isotope's tabulated quadrupole moment Q (Stone, IAEA, INDC(NDS)-0833, 2021). A site's number counts its element's sites in the structure's order."], "caution": "Some of these results are doubtful; see the notes after them.", "structure": {"cell": {"a": 5.785, "b": 3.952, "c": 6.861, "beta": 100.72}, "sites": [["Mg", "2e", 0.107, 0.25, 0.3715], ["Mg", "2e", 0.7098, 0.25, 0.9125], ["Al", "2e", 0.5897, 0.25, 0.3682], ["Ge", "2e", 0.2005, 0.25, 0.7944]], "relaxed_in": "r²SCAN", "starting_structure": "a guess, made by putting other elements into a known structure and scaling its cell"}, "values": {"sites": {"Mg1": {"Vzz_1e21_V_per_m2": -0.7, "asymmetry": 0.58, "isotope": "25Mg", "quadrupole_coupling_size_MHz": 3.39, "highest_NQR_line_MHz": 0.961}, "Mg2": {"Vzz_1e21_V_per_m2": 0.46, "asymmetry": 0.21, "isotope": "25Mg", "quadrupole_coupling_size_MHz": 2.21, "highest_NQR_line_MHz": 0.656}, "Al": {"Vzz_1e21_V_per_m2": -1.3, "asymmetry": 0.54, "Vzz_axis": "at 66° to its shortest bond (to Ge)", "isotope": "27Al", "quadrupole_coupling_size_MHz": 4.62, "highest_NQR_line_MHz": 1.32}, "Ge": {"Vzz_1e21_V_per_m2": -2.69, "asymmetry": 0.34, "isotope": "73Ge", "quadrupole_coupling_size_MHz": 12.7, "highest_NQR_line_MHz": 2.1}}}, "ground_state": {"method": "r²SCAN", "program": "dft", "energy_above_hull_meV_per_atom": 172, "magnetic_order": "none"}, "notes_on_the_results": {"notes": ["By Löwdin's projections, Al's p orbital along the axis of Vzz holds 1.07 electrons, and the two across it 0.79 each on average. These counts move charge from anions to cations, so they compare only between sites with like neighbours, and to about 0.03 electron. In our tests such counts followed large changes of a gradient, but not always those of about 10%.", "At Mg1, Mg2 and Ge, a coarser mesh of k-points may change the gradient by up to a quarter, or by 0.04 × 10²¹ V/m² where it is small.", "The remaining notes are on the crystal's structure and ground state.", "The crystal's relaxation moved far from the starting structure."]}, "run_times": {"this_property": ["r²SCAN single point with electric field gradients, 2 runs (8 atoms): 15 s (1,152 k-points) and 20 s (2,520 k-points) on 16 vCPUs (Intel Xeon).", "r²SCAN single point (8 atoms, 540 k-points): 6 s on 16 vCPUs (Intel Xeon).", "Together these used 11 vCPU-minutes."]}}